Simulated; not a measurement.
{"formula": "C9H14CdN3NaO10", "space_group": "P-1", "property": "spin–orbit splittings at the band edges", "method": {"name": "r²SCAN with spin–orbit coupling", "program": "dft", "known_error": "In our tests on 11 semiconductors with no atom heavier than tellurium, r²SCAN's split-off energies were typically 5% under the measured ones (in Carrier and Wei, arXiv:cond-mat/0403409), while its gaps are usually too narrow, and its spin splittings have had only one test against measurement (Sakano et al., arXiv:1205.3005)."}, "notes": ["The bands, and so the gap, were made self-consistent with spin–orbit coupling, with no atom moved.", "The crystal has an inversion, which with time reversal keeps every level twofold, so no band's spins are split.", "Coordinates of k are in the reciprocal axes of the conventional cell.", "The remaining notes are on the crystal's structure and ground state.", "The gap in r²SCAN+rVV10 is typically 20 to 30% too narrow, by our tests."], "caution": "The crystal's structure or ground state is in some doubt; see the notes after the results.", "structure": {"cell": {"a": 7.923, "b": 9.568, "c": 9.769, "alpha": 94.92, "beta": 90.77, "gamma": 110.62}, "sites": [["Na", "2i", 0.0326, 0.3131, 0.1781], ["Cd", "2i", 0.5017, 0.6816, 0.7356], ["C", "2i", 0.0053, 0.6564, 0.3608], ["C", "2i", 0.0187, 0.2007, 0.578], ["C", "2i", 0.1743, 0.4635, 0.6821], ["C", "2i", 0.2212, 0.9399, 0.5919], ["C", "2i", 0.2293, 0.0213, 0.361], ["C", "2i", 0.3349, 0.1792, 0.849], ["C", "2i", 0.397, 0.2248, -0.0025], ["C", "2i", 0.4418, 0.0979, 0.7688], ["C", "2i", 0.4559, 0.1658, 0.53], ["O", "2i", 0.1498, 0.8527, 0.6761], ["O", "2i", 0.1574, 0.808, 0.0136], ["O", "2i", 0.1573, 0.0016, 0.2447], ["O", "2i", 0.1844, 0.5718, 0.7681], ["O", "2i", 0.219, 0.5502, 0.1043], ["O", "2i", 0.2779, 0.4217, 0.3488], ["O", "2i", 0.3152, 0.4526, 0.6279], ["O", "2i", 0.3389, 0.3174, 0.0639], ["O", "2i", 0.4073, 0.7249, 0.4362], ["O", "2i", 0.4985, 0.8284, 0.9458], ["N", "2i", 0.1517, 0.9222, 0.4585], ["N", "2i", 0.3745, 0.0642, 0.6246], ["N", "2i", 0.3817, 0.1386, 0.4002], ["H", "2i", 0.0732, 0.6137, 0.4364], ["H", "2i", 0.0906, 0.1614, 0.6521], ["H", "2i", 0.0907, 0.676, 0.2727], ["H", "2i", 0.0933, 0.2206, 0.4849], ["H", "2i", 0.1513, 0.8757, 0.0922], ["H", "2i", 0.1855, 0.6223, 0.0566], ["H", "2i", 0.1921, 0.1074, 0.8475], ["H", "2i", 0.2762, 0.5011, 0.0394], ["H", "2i", 0.2853, 0.8395, 0.9937], ["H", "2i", 0.2961, 0.4311, 0.4496], ["H", "2i", 0.3183, 0.5256, 0.3277], ["H", "2i", 0.3423, 0.2803, 0.8013], ["H", "2i", 0.4305, -0.0066, 0.8104], ["H", "2i", 0.4168, 0.8307, 0.2308]], "relaxed_in": "r²SCAN+rVV10", "starting_structure": "a measured one from the Crystallography Open Database"}, "values": {"r²SCAN_gap_without_the_coupling_eV": 5.18, "r²SCAN_gap_with_the_coupling_eV": 5.18, "valence_top_at": "Γ", "conduction_bottom_at": "near k = (−0.46, 0.25, 0.33)", "valence_spin_splitting_meV": 0, "valence_spin_splitting_coefficient_α_eV_Å": 0, "conduction_spin_splitting_meV": 0, "conduction_spin_splitting_coefficient_α_eV_Å": 0}, "ground_state": {"method": "r²SCAN+rVV10", "program": "dft", "energy_above_hull_meV_per_atom": 99, "magnetic_order": "none"}, "notes_on_the_results": {"notes": ["Without the coupling, neither edge is a threefold level that lies clear of the other bands, so no split-off energy is given.", "The remaining notes are on the crystal's structure and ground state.", "Its volume ends 5% smaller than in the measured structure from which it began."]}, "run_times": {"this_property": ["r²SCAN single point, 2 runs (76 atoms): 13 s (18 k-points) and 27 s (60 k-points) on 16 vCPUs (AMD EPYC).", "r²SCAN single point with band energies, 3 runs (76 atoms, 18 k-points): from 27 s (bands at 37 k-points) to 54 s (bands at 95 k-points) on 16 vCPUs (AMD EPYC), summing to 1.8 min.", "r²SCAN+SOC single point with band energies (76 atoms, 18 k-points, with a search for the band edges over many further k-points): 52 s on 16 vCPUs (AMD EPYC).", "Together these used 54 vCPU-minutes."]}}